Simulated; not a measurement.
{"formula": "Y2RhTe", "space_group": "R3m", "property": "Bader charges", "method": {"name": "r²SCAN+rVV10, with Bader's analysis of the density", "program": "our DFT code", "known_error": "In our tests on over 100 crystals, our DFT code's and VASP's mean charges of an element differed by 0.01 e in the median, and by about 0.3 e at most, in perchlorates, where our DFT code's match a calculation with all the electrons."}, "notes": ["A Bader charge is not an oxidation state: in a salt it's usually smaller, and in an alloy it also counts how the atoms share the space.", "Our own script averages the atoms' charges, and gives any maximum of the density on a bond between two like atoms of a non-metal or metalloid to those atoms.", "Electrons between the atoms, as in an electride, count as an atom's unless the density has a maximum there.", "The values leave out spin–orbit coupling."], "values": {"mean_charges_e": {"Y": 1.69, "Rh": -2.05, "Te": -1.33}, "mean_basin_volumes_Å3": {"Y": 16.4, "Rh": 32.5, "Te": 39.6}}, "structure": {"cell": {"a": 4.109, "c": 21.525}, "sites": [["Y", "3a", 0, 0, 0], ["Y", "3a", 0, 0, 0.1952], ["Rh", "3a", 0, 0, 0.5953], ["Te", "3a", 0, 0, 0.4319]], "relaxed_in": "r²SCAN+rVV10", "starting_structure": "a calculated one from the Alexandria database"}, "ground_state": {"method": "r²SCAN+rVV10", "program": "our DFT code", "energy_above_hull_meV_per_atom": 105, "magnetic_order": "none"}, "run_times": {"this_property": ["Our DFT code, r²SCAN+rVV10 single point with Bader charges (4 atoms, 2,048 k-points): 41 s on 4 vCPUs (Intel Xeon)."]}}